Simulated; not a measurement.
{"formula": "RhAsP", "space_group": "P2_1/c", "property": "dielectric response", "method": {"name": "r²SCAN perturbation theory, at 0 K", "program": "dft"}, "notes": ["In our tests on crystals that have gaps under 1.5 eV and no Pb or Bi, the electronic permittivity was up to 40% off.", "The indices and the reflectance, at normal incidence, hold well below the gap and above the vibrations, and the polarisability is by Clausius and Mossotti's relation. A single permittivity is a mean over directions, and the single index and the reflectance follow from the mean electronic permittivity. The principal indices are listed lowest first, and the birefringence is their spread.", "Tensors have x along a and y in the plane of a and b, and a Born tensor is that of the atom at its site's listed position, with a row for each direction of the field.", "The listed frequencies are harmonic, at Γ and transverse, with each degenerate set given once. Stability away from Γ wasn't calculated."], "caution": "Some of these results are doubtful; see the notes after them.", "values": {"static_permittivity": 28.1, "electronic_permittivity": 21.5, "ionic_permittivity": 6.57, "refractive_index": 4.64, "principal_refractive_indices": [4.476, 4.657, 4.787], "birefringence": 0.311, "reflectance_below_the_gap": 0.417, "electronic_polarisability_Å3_per_formula_unit": 10.2, "static_permittivity_tensor": [[27.3, 0, 1.8], [0, 28.4, 0], [1.8, 0, 28.6]], "electronic_permittivity_tensor": [[21.0, 0, 0.8], [0, 22.9, 0], [0.8, 0, 20.7]], "born_charges_e": [{"site": "Rh", "mean": -4.76, "tensor": [[-4.74, -0.44, -0.54], [-0.64, -4.21, 0.47], [-0.13, 0.21, -5.33]]}, {"site": "As", "mean": 2.14, "tensor": [[1.87, 0.28, 0.52], [0.36, 2.03, -0.41], [-0.12, -0.06, 2.51]]}, {"site": "P", "mean": 2.62, "tensor": [[2.87, -0.47, 0.02], [-0.3, 2.17, 0.14], [0.25, -0.05, 2.81]]}], "infrared_active_frequencies_cm-1": [152, 161, 205, 216, 220, 225, 228, 244, 247, 315, 326, 375, 377, 418, 418], "permittivity_that_each_adds": [0.0, 0.49, 0.07, 0.03, 0.83, 0.04, 0.77, 1.13, 0.83, 0.05, 1.32, 0.18, 0.27, 0.13, 0.43], "other_optical_frequencies_cm-1": [125, 125, 154, 155, 200, 201, 219, 229, 235, 242, 258, 268, 301, 303, 365, 396, 409, 458], "highest_polar_longitudinal_frequency_cm-1": 434}, "structure": {"cell": {"a": 5.943, "b": 5.95, "c": 5.999, "beta": 112.81}, "sites": [["Rh", "4e", 0.2179, 0.0088, 0.208], ["As", "4e", 0.3407, 0.6222, 0.1376], ["P", "4e", 0.1587, 0.1281, 0.8199]], "relaxed_in": "r²SCAN", "starting_structure": "a calculated one, made by putting other elements into a structure from the Materials Project or the Crystallography Open Database and relaxing it with the learned potential PET-OMat"}, "ground_state": {"method": "r²SCAN", "program": "dft", "energy_above_hull_meV_per_atom": 0, "magnetic_order": "none"}, "notes_on_the_results": {"notes": ["The k-mesh may be coarse for the vibrations. It wasn't refined further, since a small error in their forces would change the static permittivity by under 4%.", "The least direct gap is only 0.68 eV in r²SCAN, whose gaps are usually too narrow, so the electronic permittivity and the figures that grow with it may be too large. In our tests r²SCAN's ε∞ was 7% above measurement in GaAs, but 29% in Cu₂O, whose band edge has d states.", "Of the 6.57 that the ions add to the mean permittivity, 1.32 comes from the vibration at 326 cm⁻¹ (kinetic energy 83% P and 14% Rh), 1.13 from that at 244 cm⁻¹ (61% As and 38% Rh) and 0.83 from that at 220 cm⁻¹ (48% As and 47% Rh). The lowest vibration that adds 0.1 or more is at 161 cm⁻¹ (56% As, 33% Rh and 11% P), and adds 0.49. The polar vibrations' mean frequency, weighted by what each adds and taken over inverse squares, is 249 cm⁻¹.", "The lowest optical vibration's kinetic energy is 49% As, 36% Rh and 15% P, and the highest one's 94% P.", "The structure's symmetry forbids piezoelectricity.", "The remaining notes are on the crystal's structure and ground state.", "At its size, the gap in r²SCAN is typically 20 to 40% too narrow, by our tests, and can be under half the real one."], "on_the_method": {"known_error": "In our tests against measurements, in r²SCAN, electronic permittivities over 5, in transition metals' compounds, were typically 16% too high (12 crystals), and static ones from 20 to 40 were 16% off (20, mostly measured at room temperature)."}}, "run_times": {"this_property": ["r²SCAN DFPT Γ-point phonons, permittivity and Born charges with their ground state (12 atoms, 192 k-points, 810-point k-mesh for the density and further k-points of its own for the field's response): 5.2 min on 16 vCPUs (Intel Xeon)."]}}